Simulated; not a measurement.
{"formula": "Sr3CrSb2O9", "space_group": "P-3m1", "property": "relaxed structure and formation energy", "method": {"name": "r²SCAN+U (U = 1 eV on Cr)", "program": "dft", "known_error": "On oxides and halides with a U in our tests, it missed measured formation enthalpies by 0.03 eV per atom and volumes by 1% on average. Its competing phases and elements may have used any of our builds. Put on one zero, their energies agreed within 0.13 meV per atom in nine of ten, but about one magnetic run in fifty ended in another state."}, "notes": ["A learned potential took the relaxation's first steps, and DFT finished it. No distortion of lower symmetry was looked for, except any that an order of spins or orbitals brings, so the crystal may be unstable against one.", "The values with spin–orbit coupling rest on a further run, with no atom moved and the spins started along c. All the others leave it out.", "The hull is built from a list of measured and predicted phases of these elements, in the same method. Most of those were relaxed by a learned potential and then loosely by DFT, which in a few left the potential's cell as it was.", "The energies of the metals with a U, and of O₂, F₂ and Cl₂, each have a shift that is fitted to measured formation enthalpies.", "The states at the Fermi level are averaged over about 0.1 eV.", "A label such as Sr1 counts that element's sites, in the structure's order.", "The formation energy is relative to fcc Sr (ferromagnetic in r²SCAN, unlike the real metal; the moments lower that metal by about 8 meV per Sr atom), Cr's fitted energy, rhombohedral Sb and O₂'s fitted energy.", "Our list of phases has no other structure of this formula, so none was compared.", "r²SCAN+U can choose the wrong magnetic order, or give one to a crystal that really has none."], "caution": "Some of these results are doubtful; see the notes after them.", "structure": {"cell": {"a": 5.681, "c": 6.974}, "sites": [["Sr", "1a", 0, 0, 0], ["Sr", "2d", "1/3", "2/3", 0.3426], ["Cr", "1b", 0, 0, 0.5], ["Sb", "2d", "1/3", "2/3", 0.8247], ["O", "3e", 0.5, 0, 0], ["O", "6i", 0.1665, 0.8335, 0.6667]], "relaxed_in": "r²SCAN+U (U = 1 eV on Cr)", "before_relaxation": {"source": "a calculated one from the Alexandria database", "space_group": "P-3m1", "cell": {"a": 5.752, "c": 7.061}, "sites": [["Sr", "1a", 0, 0, 0], ["Sr", "2d", "1/3", "2/3", 0.3427], ["Cr", "1b", 0, 0, 0.5], ["Sb", "2d", "1/3", "2/3", 0.8252], ["O", "3e", 0.5, 0, 0], ["O", "6i", 0.1668, 0.8332, 0.667]]}}, "values": {"formation_energy_eV_per_atom": -2.457, "energy_above_hull_meV_per_atom": 93, "band_gap_eV": 0.0, "states_at_fermi_level_per_eV_per_atom": 0.07, "unenhanced_sommerfeld_coefficient_mJ_per_K2_per_mol_of_atoms": 0.18, "density_g_per_cm3": 5.98, "volume_Å3_per_atom": 13.0, "magnetic_order": "ferromagnetic", "kind_of_order_is_decided_in_this_method": true, "net_moment_μB_per_formula_unit": 3.57, "formation_energy_with_spin_orbit_eV_per_atom": -2.451, "band_gap_with_spin_orbit_eV": 0.0, "states_at_fermi_level_with_spin_orbit_per_eV_per_atom": 0.07, "dimensions_of_bonding": 3, "is_polar": false, "nearest_neighbours_Å": {"Sb–O": 1.98, "Cr–O": 2.01, "Sr–O": 2.79}, "neighbours": {"Sr1": "12 O at 2.84 Å [SrO₁₂ cuboctahedron]", "Sr2": "12 O (3 at 2.79, 6 at 2.84 and 3 at 2.90 Å) [SrO₁₂ cuboctahedron]", "Cr": "6 O at 2.01 Å [CrO₆ octahedron]", "Sb": "6 O (3 at 1.98 and 3 at 2.05 Å) [SbO₆ octahedron]", "O1": "2 Sb at 2.05 Å (180° apart) and 4 Sr (2 at 2.84 and 2 at 2.90 Å)", "O2": "1 Sb at 1.98 Å, 1 Cr at 2.01 Å (Sb–O–Cr 179°) and 4 Sr (1 at 2.79 and 3 at 2.84 Å)"}, "shortest_distances_of_other_pairs_Å": {"Sr–Sb": 3.36, "Sr–Cr": 3.46, "Sr–Sr": 3.95, "Cr–Sb": 3.99}, "lowest_mixture_of_other_formulas": [{"formula": "Sr2CrSbO6", "space_group": "C2/m", "share_of_atoms": 0.667, "formation_energy_eV_per_atom": -2.618, "structure_is_from": "the Materials Project"}, {"formula": "Sr2Sb2O7", "space_group": "Imma", "share_of_atoms": 0.183, "formation_energy_eV_per_atom": -2.429, "structure_is_from": "the Materials Project"}, {"formula": "Sr2Sb2O5", "space_group": "Pnma", "share_of_atoms": 0.15, "formation_energy_eV_per_atom": -2.393, "structure_is_by_analogy": true}], "energy_above_that_mixture_meV_per_atom": 93}, "notes_on_the_results": {"notes": ["Through its 12 O, Sr1 shares faces with 6 Sr, 2 Cr and 6 Sb, and corners with 12 Sr. Through its 12 O, Sr2 shares faces with 6 Sr, 3 Cr and 5 Sb, and corners with 12 Sr. Through its 6 O, Cr shares faces with 8 Sr, and corners with 6 Sb. Through its 6 O, Sb shares faces with 8 Sr, and corners with 3 Cr and 3 Sb (Sb–O–Sb 180°).", "Occupations of the d shells' natural orbitals, out of 1 for each spin, with U = 1 eV on Cr: Cr, majority 0.98 × 3, 0.37 × 2 and minority 0.19 × 2, 0.09 × 3.", "The electrons with a U may settle in several states, and this is the lowest that a search found in this cell.", "Its Fermi level lies about 1.4 eV above a gap of about 0.6 eV, with 1 electron between them for every 15 atoms.", "The crystal comes out as a metal with its U, which suits insulators: a U favours moments, and an order of charges or orbitals that would open a gap can be missed."]}, "run_times": {"relaxation_and_ground_state": ["The learned potential PET-OMat, first guess at the structure, which DFT may not use (15 atoms): 8 s on 4 vCPUs (AMD EPYC).", "r²SCAN+U single point, 13 runs (15 atoms, spin-polarised): from 10 s (36 k-points, light settings) to 28 s (4×4×4 k-mesh) on 4 vCPUs (AMD EPYC), summing to 3.9 min.", "r²SCAN+U single point, 8 runs (spin-polarised): from 11 s (30 atoms, 72 k-points, light settings) to 47 s (60 atoms, 144 k-points) on 16 vCPUs (AMD EPYC), summing to 3.0 min.", "r²SCAN+U search for the lowest filling of the orbitals, 2 runs (15 atoms, 18 k-points, spin-polarised, light settings): 9 s each on 4 vCPUs (AMD EPYC).", "r²SCAN+U relaxation, 2 runs (spin-polarised): 19 s (15 atoms, 243 k-points, 6 steps) and 71 s (60 atoms, 98 k-points, 5 steps) on 16 vCPUs.", "r²SCAN+U single point (15 atoms, 144 k-points, light settings): 13 s on 4 vCPUs (AMD EPYC).", "r²SCAN+U single point (15 atoms, 144 k-points, light settings): 23 s on 16 vCPUs (AMD EPYC).", "r²SCAN+U single point with band energies (15 atoms, 576 k-points, bands at 131 k-points, spin-polarised): 34 s on 16 vCPUs (AMD EPYC).", "r²SCAN+U single point with density of states (15 atoms, 5×5×5 k-mesh, 10×10×10 k-mesh for the density of states, spin-polarised): 16 s on 16 vCPUs (AMD EPYC).", "r²SCAN+U+SOC single point with density of states (15 atoms, 5×5×5 k-mesh, 10×10×10 k-mesh for the density of states): 47 s on 16 vCPUs (AMD EPYC).", "Together these used 2.0 vCPU-hours."]}}